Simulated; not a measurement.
{"formula": "YFeO3", "space_group": "Pnma", "property": "the optical frequencies, with the atoms that move in each", "method": {"name": "lattice dynamics at Γ, starting from the crystal as relaxed in PBE+D3", "program": "our DFT code", "run_in": "PBE+D3", "as_run": ["Our DFT code calculated the vibrations at Γ by perturbation theory in PBE+D3, for the relaxed crystal, in its magnetic order."], "in_general": "The harmonic frequencies at the zone centre of the primitive cell are calculated in the ground state's own method and magnetic order, for a metal or an insulator. They leave out the longitudinal shift, anharmonicity and the rest of the zone, so they can't show that a crystal is stable. Against 15 or more crystals' measurements, r²SCAN's and HSE06's highest frequency was typically 2 or 3% off, more if soft. Our DFT code gives the force constants, or VASP the forces on displaced atoms, from which our own scripts take them. The scripts impose the crystal's symmetry and the acoustic sum rule, and find the modes."}, "notes": ["Our DFT code calculated the vibrations at Γ by perturbation theory in PBE+D3, for the relaxed crystal, in its magnetic order."], "structure": {"cell": {"a": 5.629, "b": 7.585, "c": 5.252}, "sites": [["Y", "4c", 0.0731, 0.25, 0.4795], ["Fe", "4a", 0, 0, 0], ["O", "4c", 0.4597, 0.25, 0.6139], ["O", "8d", 0.1936, 0.558, 0.6916]], "relaxed_in": "PBE+D3", "starting_structure": "a measured one from the Crystallography Open Database"}, "values": {"lowest_optical_vibration_at_Γ_in_cm⁻¹": 84, "highest_vibration_at_Γ_without_the_longitudinal_shift_in_cm⁻¹": 556}, "notes_on_the_results": {"notes": ["Optical vibrations at Γ in cm⁻¹, each with the element that has the largest share of its kinetic energy: 84 (60% Y), 103 (61% Y), 113 (57% Y), 138 (94% Y), 143 (89% Fe), 144 (94% Y), 151 (68% O), 152 (65% Fe), 156 (91% Y), 168 (71% Y), 172 (80% Y), 174 (83% Fe), 178 (71% Fe), 189 (45% Y), 201 (55% O), 202 (47% Fe), 208 (95% Y), 212 (82% Fe), 224 (52% O), 260 (71% Fe), 262 (81% O), 265 (80% O), 276 (88% Fe), 277 (71% Fe), 278 (63% Fe), 296 (65% O), 305 (96% O), 307 (91% O), 321 (98% O), 321 (93% O), 323 (88% O), 327 (42% Fe), 330 (99% O), 339 (81% O), 342 (96% O), 342 (61% Fe), 348 (100% O), 352 (100% O), 371 (97% O), 382 (84% O), 406 (88% O), 419 (96% O), 451 (100% O), 454 (95% O), 461 (98% O), 477 (98% O), 478 (99% O), 491 (98% O), 492 (99% O), 495 (95% O), 501 (98% O), 512 (89% O), 519 (100% O), 520 (95% O), 523 (97% O), 534 (100% O), 556 (100% O). In a polar crystal these are the transverse frequencies.", "Each element's frequency in cm⁻¹, if one of its atoms moved in every primitive cell, all in step, with the other atoms held, as a root mean square over sites and directions: Y 188, Fe 234 and O 396. The root mean square of all the frequencies at Γ, with the three acoustic ones as zero, is 335 cm⁻¹."]}, "run_times": {"this_calculation": ["Our DFT code, PBE+D3 DFPT Γ-point phonons with their ground state (20 atoms, 180 k-points, spin-polarised): 41 min on 16 vCPUs (Intel Xeon)."]}}